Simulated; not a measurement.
{"material": "amorphous Ta₀.₈Si₀.₂O₁.₄₆N₀.₆₃ on Si", "family": "amorphous insulators on silicon, germanium and other cubic channels", "design": {"channel": "Si", "host": "Ta", "guest": "Si", "share": 0.2, "nitrogen": 0.3}, "what": "one periodic stack of amorphous Ta₀.₈Si₀.₂O₁.₄₆N₀.₆₃ and Si(001), with two interfaces", "formula": "Ta28N26O61Si95", "method": "A stack is periodic, with two abrupt interfaces on Si(001), and has no native oxide, interlayer, hydrogen or fixed charge. The insulator has just enough extra anions to take the electrons of the faces' cut bonds. The insulator was melted and quenched between the faces by the learned potential PET-MAD, with every mass set to 25 u, under restraints that keep the channel whole, its back bonds free of anions, the anions apart and the film unpolarised. Then r²SCAN relaxed it for up to about eight steps at one k-point, with the channel's inner planes held, and lined up the two sides by the potentials at their atoms. The insulator's edges are medians over 6 cells of the glass alone, which PET-MAD quenched and r²SCAN relaxed. They are from PBE0 with 1/ε∞ of exact exchange, in one snapshot of PET-MAD's zero-point and 300 K vibrations. The channel's edges are HSE06's at r²SCAN's lattice, with the valence edge raised as spin–orbit coupling raises r²SCAN's. The code is our DFT code, but for the channel's lattice and spin–orbit shift and the glass's ε∞, which are VASP's.", "check_against_measurements": {"summary": "This method failed its check, against internal photoemission from one group on 12 channels and photoemission from seven groups on silicon. Between channels, a change in the insulator's conduction edge over the channel's valence edge was 0.68 eV off (root mean square), where 0.5 was allowed and predicting no change gives 0.70. A change of insulator was 0.69 eV off for electrons, against 0.64, and 0.87 for holes, against 0.92. Without silica, both were about twice as far off as predicting no change. Against internal photoemission, the conduction edges of insulators other than silica lay 0.5 eV too low on silicon, on average, and 0.5 eV too high on germanium. Barriers for holes were 0.7 eV too high on average, and Al₂O₃'s and HfO₂'s on silicon 0.9 to 2.3 eV too high. Nine of the alloy channels weren't compared, SiGe among them. The channel's gap, which the barrier for electrons subtracts, is unchecked, as are the density, the permittivity and the bonds.", "properties": {}}, "caveats": ["The potential feels no long-range field, and it sets where the ions near the interface end up, and so the interface's dipole. Melting eight pairs again in r²SCAN moved their mean barriers by up to 0.7 eV, and the standard errors leave that out.", "A stack has a gap if r²SCAN gives it over 0.3 eV at its one k-point. The others are averaged in, and the mean is unsound if they are the majority.", "By our own rule, a cell is partly crystallised if its cations' strongest Bragg peak is over half a perfect crystal's. Glassy ones have 0.15 to 0.4 of it, and some lie between.", "The hybrid's gaps of these glasses can miss those of real films by about 2 eV either way. Silica's is 9.9 eV against a measured 8.9 (Afanas'ev and Stesmans, 2000)."], "against_photoemission": "This very pair wasn't compared. In the check's Ta₂O₅ on Si, the barrier for holes is 0.53 eV above one group's measured value. Nitrogen moves the valence edge, and this design may miss by another amount.", "this_stack": {"electron_barrier_ev": -0.006, "hole_barrier_ev": 3.019, "r2scan_gap_at_one_k_point_ev": 0.078}, "mean_of_all_stacks": {"electron_barrier_ev": 0.299, "hole_barrier_ev": 2.713, "percent_with_a_gap": 70.0}, "partly_crystallised": false, "strongest_bragg_peak_of_the_cations": 0.332, "mean_atom_of_the_channel_faces": {"bonds_to_insulator_anions": 2.062, "bonds_to_insulator_cations": 0.0, "bonds_along_the_face": 0.0, "share_with_under_four_bonds": 0.0}, "largest_force_left_ev_angstrom": 0.087, "quench_ps": 13.8, "structure_from_learned_potential": {"lattice_angstrom": [[10.88, 0.0, 0.0], [0.0, 10.88, 0.0], [0.0, 0.0, 30.562]], "sites_fractional": [["Si", 0.958, 0.9872, 0.4515], ["Si", 0.2679, 0.2721, 0.4399], ["Si", 0.028, 0.5237, 0.4482], ["Si", 0.2212, 0.7279, 0.4417], ["Si", 0.5216, 0.0243, 0.4463], ["Si", 0.7122, 0.232, 0.4387], ["Si", 0.4712, 0.4775, 0.441], ["Si", 0.7638, 0.7676, 0.4442], ["Si", 0.1216, 0.3797, 0.3996], ["Si", 0.3754, 0.1228, 0.3999], ["Si", 0.1142, 0.8845, 0.4049], ["Si", 0.3691, 0.6267, 0.3988], ["Si", 0.6137, 0.3765, 0.3959], ["Si", 0.8646, 0.1222, 0.4003], ["Si", 0.6233, 0.8777, 0.4011], ["Si", 0.875, 0.6211, 0.4033], ["Si", 0.9969, 0.2482, 0.3574], ["Si", 0.2452, 0.9984, 0.3577], ["Si", 0.9985, 0.7508, 0.3582], ["Si", 0.2481, 0.4993, 0.3547], ["Si", 0.4955, 0.2456, 0.3537], ["Si", 0.7472, 0.9975, 0.3549], ["Si", 0.4994, 0.7509, 0.3567], ["Si", 0.7502, 0.5012, 0.3566], ["Si", 0.125, 0.125, 0.3115], ["Si", 0.375, 0.375, 0.3115], ["Si", 0.125, 0.625, 0.3115], ["Si", 0.375, 0.875, 0.3115], ["Si", 0.625, 0.125, 0.3115], ["Si", 0.875, 0.375, 0.3115], ["Si", 0.625, 0.625, 0.3115], ["Si", 0.875, 0.875, 0.3115], ["Si", 0.0, 0.0, 0.267], ["Si", 0.25, 0.25, 0.267], ["Si", 0.0, 0.5, 0.267], ["Si", 0.25, 0.75, 0.267], ["Si", 0.5, 0.0, 0.267], ["Si", 0.75, 0.25, 0.267], ["Si", 0.5, 0.5, 0.267], ["Si", 0.75, 0.75, 0.267], ["Si", 0.125, 0.375, 0.2225], ["Si", 0.375, 0.125, 0.2225], ["Si", 0.125, 0.875, 0.2225], ["Si", 0.375, 0.625, 0.2225], ["Si", 0.625, 0.375, 0.2225], ["Si", 0.875, 0.125, 0.2225], ["Si", 0.625, 0.875, 0.2225], ["Si", 0.875, 0.625, 0.2225], ["Si", 0.0, 0.25, 0.178], ["Si", 0.25, 0.0, 0.178], ["Si", 0.0, 0.75, 0.178], ["Si", 0.25, 0.5, 0.178], ["Si", 0.5, 0.25, 0.178], ["Si", 0.75, 0.0, 0.178], ["Si", 0.5, 0.75, 0.178], ["Si", 0.75, 0.5, 0.178], ["Si", 0.125, 0.125, 0.1335], ["Si", 0.375, 0.375, 0.1335], ["Si", 0.125, 0.625, 0.1335], ["Si", 0.375, 0.875, 0.1335], ["Si", 0.625, 0.125, 0.1335], ["Si", 0.875, 0.375, 0.1335], ["Si", 0.625, 0.625, 0.1335], ["Si", 0.875, 0.875, 0.1335], ["Si", 1.0, 0.0008, 0.0897], ["Si", 0.2523, 0.2501, 0.0861], ["Si", 0.0051, 0.4963, 0.0895], ["Si", 0.2597, 0.7449, 0.09], ["Si", 0.5017, 0.0007, 0.0858], ["Si", 0.7438, 0.2543, 0.0893], ["Si", 0.5054, 0.4925, 0.0868], ["Si", 0.755, 0.749, 0.0887], ["Si", 0.1236, 0.3728, 0.0414], ["Si", 0.3804, 0.1326, 0.0389], ["Si", 0.1363, 0.8777, 0.0504], ["Si", 0.3854, 0.6226, 0.0426], ["Si", 0.6403, 0.3826, 0.0387], ["Si", 0.8717, 0.1292, 0.0478], ["Si", 0.6411, 0.8785, 0.0422], ["Si", 0.8887, 0.6284, 0.0465], ["Si", 0.9653, 0.2698, 0.0009], ["Si", 0.2602, 0.9872, 0.0012], ["Si", 0.0314, 0.7441, 0.0046], ["Si", 0.2262, 0.5259, 0.0001], ["Si", 0.5349, 0.2294, 0.9933], ["Si", 0.7472, 0.0245, 0.9962], ["Si", 0.5527, 0.7192, 0.0032], ["Si", 0.7896, 0.5127, 0.9933], ["Ta", 0.3573, 0.1633, 0.8055], ["N", 0.7156, 0.9471, 0.6426], ["N", 0.4853, 0.9746, 0.4993], ["Ta", 0.3652, 0.8776, 0.5279], ["Ta", 0.5928, 0.29, 0.727], ["Ta", 0.5428, 0.0373, 0.6476], ["O", 0.6466, 0.3502, 0.8562], ["O", 0.4609, 0.9347, 0.6833], ["O", 0.7368, 0.3432, 0.7546], ["N", 0.9687, 0.0161, 0.6775], ["O", 0.9982, 0.1718, 0.9623], ["N", 0.0107, 0.5181, 0.6917], ["N", 0.7165, 0.6257, 0.8746], ["O", 0.7197, 0.5314, 0.6988], ["O", 0.5314, 0.5139, 0.4894], ["N", 0.7007, 0.7461, 0.5789], ["O", 0.2057, 0.3401, 0.6944], ["O", 0.1873, 0.1913, 0.476], ["O", 0.4347, 0.1839, 0.6557], ["N", 0.9947, 0.8371, 0.9629], ["Ta", 0.2069, 0.164, 0.5361], ["Ta", 0.3657, 0.8844, 0.745], ["O", 0.6293, 0.113, 0.9878], ["Ta", 0.5034, 0.9552, 0.845], ["N", 0.8804, 0.5873, 0.7745], ["O", 0.5198, 0.5448, 0.5678], ["Si", 0.6757, 0.8551, 0.7523], ["Ta", 0.362, 0.6071, 0.5997], ["O", 0.0927, 0.5702, 0.8921], ["N", 0.4997, 0.7753, 0.8417], ["Ta", 0.3655, 0.3359, 0.6699], ["N", 0.5809, 0.3148, 0.5461], ["O", 0.1591, 0.3315, 0.5545], ["Si", 0.7958, 0.8358, 0.608], ["N", 0.6731, 0.9935, 0.8543], ["Ta", 0.0148, 0.997, 0.9438], ["O", 0.4539, 0.1498, 0.8534], ["O", 0.4293, 0.947, 0.9022], ["O", 0.0134, 0.5492, 0.5934], ["O", 0.5112, 0.0281, 0.5873], ["O", 0.9374, 0.7191, 0.8466], ["O", 0.8658, 0.5754, 0.9455], ["Ta", 0.6057, 0.5946, 0.9225], ["O", 0.8617, 0.8724, 0.4608], ["O", 0.1872, 0.0221, 0.9559], ["O", 0.9825, 0.8228, 0.7673], ["O", 0.7699, 0.9642, 0.7381], ["Si", 0.3932, 0.8386, 0.9347], ["O", 0.66, 0.4331, 0.9351], ["N", 0.0082, 0.3498, 0.7534], ["O", 0.2719, 0.7645, 0.7836], ["N", 0.7589, 0.2247, 0.9066], ["O", 0.0229, 0.0701, 0.7633], ["Ta", 0.6216, 0.6713, 0.8233], ["Si", 0.8964, 0.7319, 0.7953], ["O", 0.5119, 0.2583, 0.9395], ["Ta", 0.5501, 0.134, 0.5332], ["O", 0.2692, 0.4823, 0.9503], ["O", 0.0837, 0.1155, 0.5802], ["N", 0.4682, 0.2272, 0.7607], ["Ta", 0.4225, 0.4028, 0.5284], ["Ta", 0.9142, 0.586, 0.8878], ["O", 0.7774, 0.4973, 0.5461], ["O", 0.8839, 0.4308, 0.863], ["O", 0.8118, 0.0057, 0.9468], ["Ta", 0.9247, 0.0885, 0.5565], ["O", 0.8781, 0.9304, 0.5784], ["Ta", 0.2684, 0.5807, 0.8986], ["N", 0.124, 0.6315, 0.4633], ["Ta", 0.8609, 0.4738, 0.7332], ["Si", 0.7963, 0.3095, 0.8592], ["O", 0.307, 0.7885, 0.4823], ["Ta", 0.6588, 0.6262, 0.5407], ["Ta", 0.7551, 0.3229, 0.5357], ["O", 0.2901, 0.7461, 0.9136], ["O", 0.1291, 0.6364, 0.9882], ["O", 0.5131, 0.7528, 0.9481], ["N", 0.9748, 0.0613, 0.5005], ["O", 0.3936, 0.766, 0.5743], ["O", 0.2207, 0.5143, 0.749], ["O", 0.5227, 0.5718, 0.7813], ["N", 0.2313, 0.9593, 0.7202], ["N", 0.9066, 0.2864, 0.5689], ["N", 0.3682, 0.3737, 0.4661], ["Ta", 0.5594, 0.6121, 0.7001], ["O", 0.6932, 0.7048, 0.4857], ["O", 0.2125, 0.6396, 0.6295], ["Ta", 0.8066, 0.068, 0.8813], ["O", 0.5482, 0.9159, 0.7677], ["O", 0.8922, 0.7431, 0.6339], ["O", 0.9862, 0.4541, 0.4947], ["O", 0.6584, 0.1633, 0.6847], ["N", 0.6622, 0.6208, 0.9834], ["O", 0.4119, 0.6996, 0.726], ["Ta", 0.0371, 0.6485, 0.6486], ["Ta", 0.0608, 0.9239, 0.7216], ["N", 0.6068, 0.1454, 0.468], ["N", 0.3768, 0.2161, 0.5392], ["O", 0.4508, 0.5517, 0.9003], ["O", 0.9744, 0.9985, 0.8839], ["O", 0.3597, 0.8839, 0.9832], ["N", 0.8747, 0.1971, 0.832], ["O", 0.4931, 0.6322, 0.646], ["O", 0.0806, 0.776, 0.6866], ["O", 0.6483, 0.7611, 0.712], ["O", 0.358, 0.4235, 0.6201], ["Si", 0.1139, 0.4313, 0.7229], ["O", 0.2436, 0.9876, 0.5404], ["Ta", 0.015, 0.4203, 0.5538], ["Ta", 0.804, 0.0403, 0.6853], ["Ta", 0.3373, 0.6098, 0.7801], ["N", 0.4932, 0.4226, 0.7007], ["O", 0.7324, 0.1338, 0.5488], ["O", 0.8742, 0.3804, 0.9857], ["O", 0.1883, 0.2233, 0.8129], ["Si", 0.6253, 0.3064, 0.9094], ["N", 0.7415, 0.7769, 0.794], ["Ta", 0.0207, 0.2122, 0.7935], ["N", 0.3598, 0.9931, 0.7987], ["O", 0.3034, 0.5261, 0.5479], ["O", 0.7864, 0.3116, 0.4765], ["O", 0.2948, 0.5496, 0.8365]]}, "structure_after_r2scan": {"lattice_angstrom": [[10.88, 0.0, 0.0], [0.0, 10.88, 0.0], [0.0, 0.0, 30.562]], "sites_fractional": [["Si", 0.9594, 0.9855, 0.4515], ["Si", 0.2706, 0.273, 0.4409], ["Si", 0.0291, 0.5247, 0.4478], ["Si", 0.2228, 0.7273, 0.4418], ["Si", 0.5225, 0.0243, 0.4473], ["Si", 0.7125, 0.2319, 0.4391], ["Si", 0.4721, 0.4781, 0.4428], ["Si", 0.7658, 0.7682, 0.4443], ["Si", 0.1236, 0.3796, 0.4003], ["Si", 0.3762, 0.1222, 0.401], ["Si", 0.1163, 0.8846, 0.4054], ["Si", 0.3715, 0.6263, 0.3996], ["Si", 0.6143, 0.378, 0.397], ["Si", 0.8657, 0.1222, 0.4012], ["Si", 0.6237, 0.8776, 0.4019], ["Si", 0.8755, 0.6213, 0.4036], ["Si", 0.9978, 0.2484, 0.3575], ["Si", 0.2457, 0.9988, 0.3576], ["Si", 0.9992, 0.7512, 0.3582], ["Si", 0.2494, 0.4996, 0.3549], ["Si", 0.4963, 0.2463, 0.3543], ["Si", 0.7477, 0.9981, 0.3552], ["Si", 0.5001, 0.7508, 0.3567], ["Si", 0.7506, 0.5018, 0.3565], ["Si", 0.125, 0.125, 0.3115], ["Si", 0.375, 0.375, 0.3115], ["Si", 0.125, 0.625, 0.3115], ["Si", 0.375, 0.875, 0.3115], ["Si", 0.625, 0.125, 0.3115], ["Si", 0.875, 0.375, 0.3115], ["Si", 0.625, 0.625, 0.3115], ["Si", 0.875, 0.875, 0.3115], ["Si", 0.0, 0.0, 0.267], ["Si", 0.25, 0.25, 0.267], ["Si", 0.0, 0.5, 0.267], ["Si", 0.25, 0.75, 0.267], ["Si", 0.5, 0.0, 0.267], ["Si", 0.75, 0.25, 0.267], ["Si", 0.5, 0.5, 0.267], ["Si", 0.75, 0.75, 0.267], ["Si", 0.125, 0.375, 0.2225], ["Si", 0.375, 0.125, 0.2225], ["Si", 0.125, 0.875, 0.2225], ["Si", 0.375, 0.625, 0.2225], ["Si", 0.625, 0.375, 0.2225], ["Si", 0.875, 0.125, 0.2225], ["Si", 0.625, 0.875, 0.2225], ["Si", 0.875, 0.625, 0.2225], ["Si", 0.0, 0.25, 0.178], ["Si", 0.25, 0.0, 0.178], ["Si", 0.0, 0.75, 0.178], ["Si", 0.25, 0.5, 0.178], ["Si", 0.5, 0.25, 0.178], ["Si", 0.75, 0.0, 0.178], ["Si", 0.5, 0.75, 0.178], ["Si", 0.75, 0.5, 0.178], ["Si", 0.125, 0.125, 0.1335], ["Si", 0.375, 0.375, 0.1335], ["Si", 0.125, 0.625, 0.1335], ["Si", 0.375, 0.875, 0.1335], ["Si", 0.625, 0.125, 0.1335], ["Si", 0.875, 0.375, 0.1335], ["Si", 0.625, 0.625, 0.1335], ["Si", 0.875, 0.875, 0.1335], ["Si", 0.9999, 0.0007, 0.0904], ["Si", 0.2507, 0.2505, 0.0867], ["Si", 0.0036, 0.4971, 0.0897], ["Si", 0.2594, 0.7452, 0.0905], ["Si", 0.5008, 0.0003, 0.086], ["Si", 0.7434, 0.2525, 0.0895], ["Si", 0.5044, 0.4926, 0.0871], ["Si", 0.7537, 0.7495, 0.0891], ["Si", 0.1201, 0.3708, 0.0418], ["Si", 0.3764, 0.1309, 0.0395], ["Si", 0.1341, 0.8767, 0.0512], ["Si", 0.3813, 0.6207, 0.043], ["Si", 0.6354, 0.3787, 0.0389], ["Si", 0.8704, 0.1255, 0.0481], ["Si", 0.637, 0.8758, 0.042], ["Si", 0.8858, 0.6287, 0.0468], ["Si", 0.9612, 0.2676, 0.0017], ["Si", 0.2566, 0.9856, 0.0022], ["Si", 0.0285, 0.7438, 0.0064], ["Si", 0.2213, 0.5247, 0.0016], ["Si", 0.5294, 0.2262, 0.9944], ["Si", 0.7428, 0.0231, 0.9974], ["Si", 0.5477, 0.7135, 0.0045], ["Si", 0.783, 0.5069, 0.9969], ["Ta", 0.3535, 0.1559, 0.8074], ["N", 0.7137, 0.9365, 0.6444], ["N", 0.4852, 0.9754, 0.5006], ["Ta", 0.3642, 0.8766, 0.5282], ["Ta", 0.5857, 0.2805, 0.7267], ["Ta", 0.5422, 0.0306, 0.6496], ["O", 0.6365, 0.3431, 0.8559], ["O", 0.4563, 0.9297, 0.6851], ["O", 0.7318, 0.3314, 0.7538], ["N", 0.967, 0.0051, 0.6796], ["O", 0.9932, 0.1711, 0.9623], ["N", 0.0042, 0.5142, 0.6934], ["N", 0.7093, 0.6175, 0.8751], ["O", 0.7142, 0.5232, 0.6995], ["O", 0.5304, 0.5161, 0.4914], ["N", 0.702, 0.7421, 0.5791], ["O", 0.2011, 0.3424, 0.6924], ["O", 0.1883, 0.1926, 0.4766], ["O", 0.4351, 0.1794, 0.6603], ["N", 0.9892, 0.8389, 0.9652], ["Ta", 0.2043, 0.1613, 0.5365], ["Ta", 0.3611, 0.8791, 0.7457], ["O", 0.628, 0.1142, 0.9879], ["Ta", 0.4988, 0.945, 0.8451], ["N", 0.8699, 0.5758, 0.7769], ["O", 0.5193, 0.5449, 0.5693], ["Si", 0.6702, 0.8466, 0.7542], ["Ta", 0.3617, 0.609, 0.5996], ["O", 0.0855, 0.5628, 0.893], ["N", 0.4943, 0.7637, 0.8404], ["Ta", 0.3609, 0.3327, 0.6674], ["N", 0.5811, 0.3137, 0.5461], ["O", 0.1618, 0.3317, 0.5547], ["Si", 0.7961, 0.8319, 0.6087], ["N", 0.6674, 0.9835, 0.8555], ["Ta", 0.0108, 0.9959, 0.9441], ["O", 0.4508, 0.1423, 0.8548], ["O", 0.4244, 0.9347, 0.9018], ["O", 0.0122, 0.5439, 0.5958], ["O", 0.513, 0.0296, 0.589], ["O", 0.9302, 0.7125, 0.8481], ["O", 0.8573, 0.5721, 0.946], ["Ta", 0.6001, 0.5863, 0.924], ["O", 0.8641, 0.8711, 0.4622], ["O", 0.1829, 0.0201, 0.9568], ["O", 0.9756, 0.8106, 0.7685], ["O", 0.7654, 0.9541, 0.7394], ["Si", 0.387, 0.8313, 0.9363], ["O", 0.65, 0.4242, 0.9347], ["N", 0.0047, 0.3414, 0.7528], ["O", 0.2638, 0.7611, 0.7836], ["N", 0.7481, 0.2164, 0.9061], ["O", 0.0171, 0.0629, 0.765], ["Ta", 0.6155, 0.6577, 0.8233], ["Si", 0.8879, 0.7219, 0.797], ["O", 0.5015, 0.2519, 0.9403], ["Ta", 0.5499, 0.1331, 0.5345], ["O", 0.2637, 0.4787, 0.9516], ["O", 0.0826, 0.1155, 0.5813], ["N", 0.4686, 0.2134, 0.7625], ["Ta", 0.421, 0.4011, 0.531], ["Ta", 0.9063, 0.5781, 0.8889], ["O", 0.777, 0.4962, 0.5467], ["O", 0.8745, 0.4224, 0.8648], ["O", 0.8056, 0.0023, 0.9474], ["Ta", 0.9249, 0.086, 0.5568], ["O", 0.8774, 0.9303, 0.5802], ["Ta", 0.2603, 0.5764, 0.9003], ["N", 0.1245, 0.6322, 0.4636], ["Ta", 0.8536, 0.4658, 0.734], ["Si", 0.7866, 0.3016, 0.8593], ["O", 0.3101, 0.7848, 0.4829], ["Ta", 0.6585, 0.6236, 0.5402], ["Ta", 0.7565, 0.3223, 0.5359], ["O", 0.2807, 0.7411, 0.9159], ["O", 0.1251, 0.6355, 0.9893], ["O", 0.507, 0.7461, 0.9495], ["N", 0.9783, 0.0601, 0.501], ["O", 0.3913, 0.7695, 0.577], ["O", 0.2119, 0.5091, 0.7506], ["O", 0.5145, 0.5614, 0.779], ["N", 0.2264, 0.958, 0.7227], ["N", 0.9104, 0.2861, 0.5677], ["N", 0.3701, 0.374, 0.4679], ["Ta", 0.5516, 0.6028, 0.7028], ["O", 0.6961, 0.7034, 0.4858], ["O", 0.2121, 0.6331, 0.6316], ["Ta", 0.8006, 0.0598, 0.8824], ["O", 0.5435, 0.911, 0.7689], ["O", 0.8937, 0.7405, 0.635], ["O", 0.9872, 0.4554, 0.4947], ["O", 0.6584, 0.1552, 0.6843], ["N", 0.6551, 0.6124, 0.9849], ["O", 0.4045, 0.6966, 0.7268], ["Ta", 0.0365, 0.6434, 0.6498], ["Ta", 0.0567, 0.9151, 0.724], ["N", 0.6081, 0.1449, 0.4688], ["N", 0.3756, 0.2136, 0.5405], ["O", 0.444, 0.549, 0.9014], ["O", 0.9691, 0.9943, 0.8839], ["O", 0.3561, 0.8827, 0.984], ["N", 0.8696, 0.1919, 0.8326], ["O", 0.4874, 0.6245, 0.6485], ["O", 0.0816, 0.77, 0.6888], ["O", 0.6426, 0.7509, 0.7145], ["O", 0.3658, 0.4169, 0.6165], ["Si", 0.1088, 0.4263, 0.7229], ["O", 0.2407, 0.9846, 0.5401], ["Ta", 0.0178, 0.4209, 0.5535], ["Ta", 0.8015, 0.0301, 0.6867], ["Ta", 0.3293, 0.6055, 0.781], ["N", 0.484, 0.4157, 0.7017], ["O", 0.7334, 0.1358, 0.5504], ["O", 0.8697, 0.3778, 0.9861], ["O", 0.1822, 0.2164, 0.8149], ["Si", 0.6146, 0.2976, 0.9093], ["N", 0.7343, 0.768, 0.7959], ["Ta", 0.0163, 0.2064, 0.7945], ["N", 0.3555, 0.9859, 0.8004], ["O", 0.3019, 0.5319, 0.5482], ["O", 0.7884, 0.3119, 0.4768], ["O", 0.2899, 0.5485, 0.8375]]}, "definitions": "The barrier for holes is the channel's valence edge less the insulator's, and that for electrons is the insulator's conduction edge less the channel's. By our own rule, the glass's valence edge passes over one filled level for every 20 anions, which in oxides usually puts it 0.2 to 0.7 eV under the highest, and with nitrogen can put it further. Its conduction edge passes over up to as many empty levels that are spread over fewer than ten atoms.", "run_times": ["r²SCAN and HSE06 on the channel's crystal in our DFT code (8 atoms): 26 s on 16 vCPUs (Intel Xeon).", "melt, quench and vibrations of the glass with PET-MAD, 6 runs (108 atoms): 2,252 to 3,412 s each on 4 vCPUs (AMD EPYC).", "r²SCAN relaxation of the glass in our DFT code, 6 runs (108 atoms): 176 to 829 s each on 16 vCPUs (AMD EPYC, Intel Xeon).", "levels of the glass in our DFT code, once with HSE06 and twice with dielectric-dependent PBE0, 6 runs (108 atoms): 204 to 554 s each on 16 vCPUs (AMD EPYC, Intel Xeon).", "melt and quench of the insulator on the channel with PET-MAD, 10 runs (210 atoms): 509 to 2,098 s each on 16 vCPUs (AMD EPYC, Intel Xeon).", "r²SCAN relaxation of the stack in our DFT code, 10 runs (210 atoms): 79 to 301 s each on 16 vCPUs (AMD EPYC, Intel Xeon)."]}